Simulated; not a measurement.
{"formula": "Cu2GeS3", "space_group": "Imm2", "property": "electron–phonon coupling and superconductivity", "method": {"name": "An attempt at harmonic phonons and their coupling to the electrons by linear response in r²SCAN, without spin–orbit coupling, and then at the isotropic Eliashberg equations, with an assumed μ* of 0.13, the conventional value (arXiv:cond-mat/9604124), which we take at the phonons' root mean square energy", "program": "dft"}, "notes": ["The DFT code relaxed the crystal again in r²SCAN, where its volume is the same. Linear response gave its harmonic phonons and their coupling to the electrons, on a mesh that stands for a supercell 11 Å wide. The electrons' smearing of 0.4 eV, with which the phonons were calculated, can hide a weak charge-density wave. For the sums over the Fermi surface, the phonons and their coupling were interpolated onto a much denser mesh.", "The remaining notes are on the crystal's structure and ground state.", "r²SCAN puts Cu's and Ag's filled d levels too high, so such a compound's gap is typically 0.6 to 1.1 eV too narrow, and can close."], "caution": "Some of these results are doubtful; see the notes after them.", "values": {"electron_phonon_coupling_lambda": null, "superconducting_temperature_K": null}, "structure": {"cell": {"a": 3.748, "b": 11.105, "c": 5.277}, "sites": [["Cu", "4d", 0, 0.3334, 0], ["Ge", "2a", 0, 0, 0.0304], ["S", "2b", 0, 0.5, 0.2591], ["S", "4d", 0, 0.1678, 0.2562]], "relaxed_in": "r²SCAN", "starting_structure": "a calculated one from the Materials Project"}, "ground_state": {"method": "r²SCAN", "program": "dft", "energy_above_hull_meV_per_atom": 11, "magnetic_order": "none"}, "notes_on_the_results": {"notes": ["No value is given. It is a semimetal or a poor metal, with a plasma energy of 0.3 eV in r²SCAN, whose few carriers depend too much on the functional and the mesh.", "λ isn't converged: on half as many points along each axis of the mesh for the Fermi surface, it differs by 163%. The run's numbers follow all the same. They may be far off.", "Coupling: λ = 0.04, with 0.02 states per eV per atom at r²SCAN's Fermi level. The density of states is averaged over much less than 0.1 eV, and a mean over that range differs from it. The phonons that couple have a logarithmic mean of 17.0 meV and a root mean square of 28.5 meV, so λ⟨ω²⟩ = 34 meV². That product goes inversely as the mass of the atoms that move, so it weighs light atoms most, and compares the strength of scattering only between crystals of like masses. The highest phonon is 50.6 meV.", "Phonons under 31.1 meV give half of λ. By wavevector, the 1% of the zone that couples most strongly gives half. The three lowest of the 18 branches give 18%. By the atoms that move, Cu gives 0.01, Ge gives 0.01 and S gives 0.02.", "Transition: the isotropic Eliashberg equations give none down to 0.1 K with an assumed repulsion of μ* = 0.13, or even 0.10.", "The coupling makes the electrons 1 + λ = 1.04 times as heavy, and with that their heat capacity over the temperature is γ = 0.30 mJ/(mol K²) per formula unit. The bands alone give a plasma energy of E = 0.3 eV and a Fermi speed of v = 0.15 × 10⁶ m/s, in the mean over directions. With no isotropic transition, no gap, penetration depth or coherence length is given.", "With an eighth of the points on the mesh for the Fermi surface, λ comes out 163% higher. That is usually mostly the coarser mesh's own error, and no error bar. The density of states on the mesh for the Fermi surface is 123% above the converged one, so λ is probably about as much too high. The figure that is given for the states at the Fermi level is the converged one, and not the mesh's. The phonons' own mesh wasn't refined. The phonons were calculated directly at none of the wavevectors that would double the primitive cell, so an instability there could be missed."], "on_the_method": {"known_error": "In our tests on 39 superconductors it gave 0.3 to 5.5 times the measured transition temperature, and typically 1.3 times, on 20 its λ was typically 1.5 times the value inferred from experiment, and a few metals that hardly superconduct, or don't, got transitions of up to 12 K. Those runs had passed the checks that this one failed."}}, "run_times": {"this_property": ["r²SCAN single point, 2 runs (6 atoms): 6 s (72 k-points) and 21 s (960 k-points) on 4 vCPUs (AMD EPYC).", "r²SCAN relaxation (6 atoms, 360 k-points, 2 steps): 11 s on 4 vCPUs (AMD EPYC).", "r²SCAN DFPT electron–phonon coupling with its ground state, Boltzmann resistivity and Eliashberg equations (6 atoms, 243 k-points, 9-point q-mesh, 4,608-point fine k- and q-mesh): 45 min on 16 vCPUs (AMD EPYC).", "Together these used 12 vCPU-hours."]}}